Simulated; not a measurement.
{"formula": "BaMgAsF", "space_group": "P4/nmm", "property": "point defect", "of": {"defect": "Cr on Mg's site"}, "method": {"name": "HSE06 supercell at one k-point, with the atoms held where r²SCAN left them after a search in PBEsol, and corrected for its size", "program": "VASP 6.6.1, with our DFT code for the band gap and the permittivities, and pydefect 0.10.1 for the correction", "known_error": "Twelve levels of V to Ni in five semiconductors, none an oxide or halide, lay 0.2 eV too near the valence band on average and up to 0.75."}, "notes": ["Charges from +4 to −4 were calculated, in a supercell of 48 atoms whose images lie 9.8 Å apart. There, at one mean-value k-point, away from Γ, VASP relaxed 49 defect structures with PBEsol, and then, with r²SCAN, the best at each charge that the defect held. A relaxation stops, often at its first step in the second functional, once it is predicted to gain under 4 meV more in the first or 8 meV in the second, and that gain is counted. One that runs out of steps may have up to 50 meV left. The size correction (after Kumagai and Oba) uses a static permittivity of 13.1 to 13.7 by axis.", "Only the nearest neighbours are listed, so longer bonds may be left out.", "The remaining notes are on the crystal's structure and ground state.", "The gap in r²SCAN is typically 20 to 30% too narrow, by our tests."], "caution": "Some of these results are doubtful; see the notes after them.", "structure": {"origin_choice": 2, "cell": {"a": 4.397, "c": 9.608}, "sites": [["Ba", "2c", 0.25, 0.25, 0.346], ["Mg", "2a", 0.75, 0.25, 0], ["As", "2c", 0.25, 0.25, 0.8401], ["F", "2b", 0.75, 0.25, 0.5]], "relaxed_in": "r²SCAN", "starting_structure": "a calculated one, made by putting other elements into a structure from the Materials Project or the Crystallography Open Database and relaxing it with the learned potential PET-OMat"}, "values": {"host_band_gap_eV": 2.2, "stable_charges": [2, 1, 0, -1], "transition_levels": [{"charges": "+2/+1", "above_valence_band_eV": 0.06, "below_conduction_band_eV": 2.14}, {"charges": "+1/0", "above_valence_band_eV": 0.55, "below_conduction_band_eV": 1.65}, {"charges": "0/-1", "above_valence_band_eV": 1.28, "below_conduction_band_eV": 0.92}]}, "ground_state": {"method": "r²SCAN", "program": "our DFT code", "energy_above_hull_meV_per_atom": 0, "magnetic_order": "none"}, "notes_on_the_results": {"notes": ["VASP then ran HSE06 on seven of the defect's structures and on the perfect cell, with the atoms held. Those are the states that were stable in r²SCAN or might become so, with any other spin that lay lowest in PBEsol but that neither of the two could hold, and the hybrid hasn't tested any other charge. The valence-band top is the perfect cell's highest level, moved by r²SCAN's step from its k-point to the true top, and the gap of 2.2 eV is HSE06's by our DFT code.", "As the Fermi level rises through the gap, the defect's charge goes from +2 to +1, then 0, then −1. (+2/+1) lies 0.06 eV above the valence-band top and 2.14 eV below the conduction-band bottom. (+1/0) lies 0.55 eV above the valence-band top and 1.65 eV below the conduction-band bottom. (0/−1) lies 1.28 eV above the valence-band top and 0.92 eV below the conduction-band bottom.", "Counting from the valence-band top, the study from r²SCAN's energies, in the same gap, has (+2/+1) at 0.30 eV; (+1/0) at 0.80 eV; (0/−1) at 1.31 eV.", "At a charge of +2, with two unpaired electrons and 81% of the atoms' spin on one Cr, it has 4 As at 2.48 Å and 4 Mg at 3.16 Å, where Mg had 4 As at 2.68 Å and 4 Mg at 3.11 Å. At a charge of +1, with three unpaired electrons and 88% of the atoms' spin on one Cr, it has 4 As at 2.57 Å and 4 Mg at 3.14 Å, where Mg had 4 As at 2.68 Å and 4 Mg at 3.11 Å. At a charge of 0, with four unpaired electrons and 95% of the atoms' spin on one Cr, it has 4 As at 2.66 Å and 4 Mg at 3.10 Å, where Mg had 4 As at 2.68 Å and 4 Mg at 3.11 Å. At a charge of −1, with five unpaired electrons and 97% of the atoms' spin on one Cr, it has 4 As at 2.75 Å and 4 Mg at 3.03 Å, where Mg had 4 As at 2.68 Å and 4 Mg at 3.11 Å.", "In HSE06 some of the charge is in a band at a charge of −2, −3 and −4, so those are left out.", "Where Cr has a partly filled d or f shell, its levels are less sure, since its structures and spins come from semilocal functionals, and a hybrid too can misplace such a shell. That near the valence-band top, and at so high a charge, (+2/+1) may not lie in the gap at all, given the error of the correction for the cell's size."]}, "run_times": {"this_property": ["Our DFT code, r²SCAN single point (8 atoms, 64 k-points): 8 s on 4 vCPUs (AMD EPYC).", "Our DFT code, HSE06 single point (8 atoms, 64 k-points): 23 s on 16 vCPUs (AMD EPYC).", "Our DFT code, r²SCAN single point with band energies (8 atoms, 147 k-points, bands at 4 k-points): 8 s on 4 vCPUs (AMD EPYC).", "Our DFT code, r²SCAN DFPT Γ-point phonons, permittivity and Born charges with their ground state (8 atoms, 72 k-points, further k-points of its own for the field's response): 32 s on 16 vCPUs (AMD EPYC).", "pydefect, finite-size charge corrections, 59 runs: 2 to 4 s each on 4 vCPUs, summing to 2.8 min.", "Its runs, timed or not, include those on the perfect crystal, and the semilocal search for the defect's structures."]}}